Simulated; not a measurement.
{"formula": "Ce3PtIn11", "space_group": "P4/mmm", "property": "a calculation that gave no result", "of": {"calculation": "harmonic phonons", "settings": {"functional": "r2SCAN", "listed": true, "wide": true}}, "method": {"name": "harmonic phonons, for the crystal as relaxed in r²SCAN", "program": "dft"}, "notes": ["The remaining notes are on the crystal's structure and ground state.", "r²SCAN leaves the 4f electron of trivalent Ce at the Fermi level, which can make an insulator a metal. A partly filled 4f shell has several states in r²SCAN, and a calculation can end in one that is up to 0.1 eV per atom above the lowest.", "r²SCAN can give a metal moments that are too large, or that the real one lacks, and can choose the wrong order."], "caution": "The crystal's structure or ground state is in some doubt; see the notes after the results.", "structure": {"cell": {"a": 4.719, "c": 16.9}, "sites": [["Ce", "1a", 0, 0, 0], ["Ce", "2g", 0, 0, 0.2776], ["Pt", "1b", 0, 0, 0.5], ["In", "1c", 0.5, 0.5, 0], ["In", "2h", 0.5, 0.5, 0.2784], ["In", "4i", 0, 0.5, 0.1381], ["In", "4i", 0, 0.5, 0.411]], "relaxed_in": "r²SCAN", "starting_structure": "a calculated one from the Open Quantum Materials Database"}, "ground_state": {"method": "r²SCAN", "program": "dft", "energy_above_hull_meV_per_atom": 0, "magnetic_order": "antiferromagnetic"}, "notes_on_the_results": {"notes": ["The spectrum isn't settled, since with the k-points and the smearing of the runs for the forces, and no atom moved, a moment ended 2.0 μB from its value in the relaxed crystal.", "The remaining notes are on the crystal's structure and ground state.", "A further run with spin–orbit coupling ended with markedly other moments than the ground state's, which may or may not be the coupling's doing."]}, "run_times": {"this_calculation": ["r²SCAN single point (30 atoms, 64 k-points, spin-polarised): 9.2 min on 16 vCPUs (AMD EPYC)."]}}